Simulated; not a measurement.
{"formula": "KCdAs", "space_group": "P4/nmm", "property": "orbital make-up of the electronic states", "method": {"name": "r²SCAN+rVV10, with Löwdin's projections of the states", "program": "our DFT code", "known_error": "In our tests on 61 crystals, our DFT code and VASP agreed within 0.05 eV on a centre and 1 point on a share nine times in ten, but another choice of orbitals often changes a share by 10 to 60% of itself, and typically moves a centre by 0.1 eV, or by 0.3 for an early metal's d and 0.7 for a metal's p."}, "notes": ["Our DFT code projects the states on free atoms' orbitals, made orthogonal by Löwdin's method, and our own script averages over energy, so counts and shares are approximate.", "A shell's centre is the mean energy of the middle 80% of its filled states, over all its element's atoms, and its marks are the means around their 10% and 90% points. Its count includes its share of the bonds, so a formally empty shell has one too.", "In our tests against measurement (in arXiv:1505.05245 and arXiv:2007.11150), r²SCAN put the d states of Zn and Cd 1.6 to 3.2 eV too high.", "Energies are from the valence-band top, and states are counted down to −17 eV. A shell may have gaps between its marks, so its centre is a mean and needn't be a level. Weight in a distant band can pull a mark far out, and the centre too.", "The shares of the highest filled and the lowest empty state are means over any states that are degenerate with them. Those within 0.3 eV can differ, since a flatter band nearby can outweigh that state."], "caution": "Some of these results are doubtful; see the notes after them.", "values": {"filled_shells": {"K 3p": {"electrons_per_atom": 6.0, "centre_eV": -14.74, "lower_mark_eV": -14.8, "upper_mark_eV": -14.7}, "Cd 4d": {"electrons_per_atom": 10.0, "centre_eV": -8.79, "lower_mark_eV": -9.3, "upper_mark_eV": -8.4}, "As 4s": {"electrons_per_atom": 1.8, "centre_eV": -10.25, "lower_mark_eV": -11.0, "upper_mark_eV": -6.4}, "As 4p": {"electrons_per_atom": 4.7, "centre_eV": -1.96, "lower_mark_eV": -4.4, "upper_mark_eV": -0.7}}, "shares_within_0.3_eV_of_the_valence_band_top_percent": {"As 4p": 93, "Cd 4d": 3, "the rest": 4}, "shares_within_0.3_eV_of_the_conduction_band_bottom_percent": {"As 4s": 27, "As 4p": 19, "the rest": 55}, "shares_of_the_highest_filled_state_percent": {"As 4p": 95, "Cd 4d": 3, "the rest": 2}, "shares_of_the_lowest_empty_state_percent": {"As 4s": 30, "As 4p": 10, "the rest": 60}}, "structure": {"origin_choice": 2, "cell": {"a": 4.538, "c": 7.852}, "sites": [["K", "2c", 0.25, 0.25, 0.3506], ["Cd", "2a", 0.75, 0.25, 0], ["As", "2c", 0.25, 0.25, 0.7919]], "relaxed_in": "r²SCAN+rVV10", "starting_structure": "a calculated one from the Materials Project"}, "ground_state": {"method": "r²SCAN+rVV10", "program": "our DFT code", "energy_above_hull_meV_per_atom": 0, "magnetic_order": "none"}, "notes_on_the_results": {"notes": ["The highest energy at which K 3p holds most of the states is −14.65 eV, and the next band begins 3.45 eV above that.", "At the conduction-band bottom the band is so light that few k-points lie near it, so the shares within 0.3 eV of it may be off by 10 points.", "The rest of the states lies in shells that aren't named, such as most elements' outer s, or in no orbital, as between the atoms. At the conduction-band bottom it is so large that the named shells are a poor description. Most metals' empty p shells aren't projected on, so their neighbours' counts and shares take in part of that weight.", "The remaining notes are on the crystal's structure and ground state.", "At its size, the gap in r²SCAN+rVV10 is typically 20 to 40% too narrow, by our tests, and can be under half the real one."]}, "run_times": {"this_property": ["Our DFT code, r²SCAN+rVV10 single point with density of states (6 atoms, 196 k-points, 1,008-point k-mesh for the density of states): 9 s on 16 vCPUs (AMD EPYC)."]}}